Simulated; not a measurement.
{"formula": "Cd3ZnSe4", "space_group": "P-43m", "property": "thermal expansion", "method": {"name": "the quasi-harmonic approximation to first order (Grüneisen's relation), by finite displacements in r²SCAN+rVV10", "program": "The DFT code for the forces and stresses, with our own scripts for the phonons and their sums", "known_error": "In our test of r²SCAN on 31 insulators without moments, mostly simple and all bonded in three dimensions, the mean coefficient near 300 K was typically 9% from the measured one, and nine in ten were within 20%."}, "notes": ["The phonons are frozen waves at 5 special wavevectors, in supercells of up to 32 atoms, with the crystal pulled and pushed by up to 0.8%.", "The modes and the stiffness are kept as at 0 K, so above 300 K a real crystal's coefficient usually rises further than these do.", "The full quasi-harmonic approximation, which lets the crystal soften as it swells and here, as a simplification, takes each frequency as a straight line in the strain, tends to overshoot in insulators.", "The listed modes are at the volume of 0 K, and their Grüneisen parameters are for pressure from all sides. A single mode's is less sure than a group's, above all at a low frequency.", "Left out are defects, melting and other changes of phase, and any anharmonicity beyond the modes' shift with strain.", "A mean coefficient is over the directions, and at one temperature unless a range is named. The bulk moduli are Reuss's bound. Those at 0 and 300 K are the static lattice's at those temperatures' volumes, so they have only the softening that comes from swelling. The modes are grouped by frequency, and their Grüneisen parameters are weighted by heat capacity. Those, the thermal pressures and any compliances are at the volume of 0 K with zero-point motion, and the mean coefficient is the thermal pressure over three times the modulus there.", "Wavevectors q are in the reciprocal axes of the conventional cell.", "The remaining notes are on the crystal's structure and ground state.", "The gap in r²SCAN+rVV10 is typically 20 to 30% too narrow, by our tests."], "structure": {"cell": {"a": 5.984}, "sites": [["Cd", "3c", 0, 0.5, 0.5], ["Zn", "1a", 0, 0, 0], ["Se", "4e", 0.2376, 0.2376, 0.2376]], "relaxed_in": "r²SCAN+rVV10", "starting_structure": "a calculated one from the Materials Project"}, "values": {"mean_linear_expansion_at_300_K_1e-6_per_K": 4.7, "mean_linear_expansion_by_temperature_1e-6_per_K": {"100 K": 1.5, "200 K": 4.1, "300 K": 4.7, "400 K": 4.9, "500 K": 5.0, "700 K": 5.1, "1000 K": 5.2, "1300 K": 5.2}, "mean_linear_expansion_from_300_to_1000_K_1e-6_per_K": 5.1, "fully_quasi_harmonic_expansion_at_300_K_1e-6_per_K": 4.9, "mean_gruneisen_parameter_at_300_K": 0.54, "mean_frequency_by_third_of_the_modes_cm-1": {"lowest": 48, "middle": 149, "highest": 196}, "gruneisen_parameter_by_third_of_the_modes": {"lowest": -1.4, "middle": 1.3, "highest": 1.8}, "part_of_mean_expansion_by_third_of_the_modes_1e-6_per_K": {"lowest": -4.1, "middle": 3.8, "highest": 5.0}, "thermal_pressure_at_300_K_MPa_per_K": 0.79, "zero_point_swelling_percent_of_volume": 0.32, "volume_at_300_K_Å3_per_atom": 26.92, "density_at_300_K_g_per_cm3": 5.54, "static_bulk_modulus_GPa": 57, "bulk_modulus_at_0_K_GPa": 56, "bulk_modulus_at_300_K_GPa": 56, "heat_capacity_at_constant_pressure_at_300_K_J_per_K_mol_atoms": 24.0, "specific_heat_at_300_K_J_per_g_K": 0.267, "calculated_wavevectors": [{"at": "q = (1/4, 0, 0)", "percent_of_zone": 12.5, "modes_as_cm-1_and_gruneisen_parameter": [[27, -1.1], [27, -1.1], [44, -2.6], [44, -2.6], [47, -2.1], [48, 1.0], [57, -1.2], [59, -1.5], [59, -1.5], [134, 1.2], [148, 1.2], [148, 1.2], [173, 1.37], [175, 1.69], [175, 1.69], [176, 1.48], [189, 1.84], [189, 1.84], [189, 1.46], [196, 2.2], [196, 2.2], [197, 1.54], [197, 1.72], [219, 1.43]]}, {"at": "q = (1/4, 1/4, 0)", "percent_of_zone": 25.0, "modes_as_cm-1_and_gruneisen_parameter": [[25, -1.6], [38, -0.7], [43, -2.5], [48, -2.0], [50, -1.4], [55, -1.3], [59, -1.2], [63, -0.4], [74, 0.6], [130, 1.2], [134, 1.2], [144, 1.2], [173, 1.73], [173, 1.45], [177, 1.66], [181, 1.56], [183, 1.61], [188, 1.81], [194, 1.8], [195, 2.21], [197, 1.93], [197, 1.55], [200, 1.7], [216, 1.52]]}, {"at": "q = (1/2, 1/4, 0)", "percent_of_zone": 25.0, "modes_as_cm-1_and_gruneisen_parameter": [[40, -1.4], [40, -1.5], [47, -1.4], [48, -1.4], [52, -0.8], [56, -0.9], [66, -0.7], [68, -0.7], [97, 1.1], [107, 1.1], [133, 1.2], [135, 1.2], [172, 1.56], [175, 1.66], [176, 1.63], [183, 1.68], [183, 1.66], [185, 1.78], [195, 2.13], [195, 2.21], [198, 1.57], [200, 1.61], [202, 1.43], [214, 1.67]]}, {"at": "q = (1/2, 1/4, 1/4)", "percent_of_zone": 25.0, "modes_as_cm-1_and_gruneisen_parameter": [[36, -2.5], [39, -2.1], [44, -1.2], [44, -1.3], [47, -1.5], [53, -1.0], [58, -0.8], [65, -0.6], [107, 0.9], [117, 1.0], [129, 1.1], [135, 1.0], [173, 1.64], [175, 1.73], [179, 1.64], [180, 1.65], [184, 1.82], [187, 1.62], [194, 2.13], [195, 2.05], [196, 1.48], [198, 1.78], [199, 1.55], [210, 1.75]]}, {"at": "q = (1/2, 1/2, 1/4)", "percent_of_zone": 12.5, "modes_as_cm-1_and_gruneisen_parameter": [[36, -2.6], [38, -2.2], [39, -2.2], [39, -2.2], [48, -1.2], [51, -1.0], [51, -1.0], [55, -1.0], [114, 0.8], [130, 0.9], [130, 0.9], [132, 0.8], [171, 1.78], [175, 1.64], [181, 1.73], [181, 1.73], [181, 1.8], [189, 1.72], [193, 1.55], [194, 1.87], [194, 1.87], [197, 1.8], [197, 1.8], [206, 1.89]]}]}, "ground_state": {"method": "r²SCAN+rVV10", "program": "dft", "energy_above_hull_meV_per_atom": 9, "magnetic_order": "none"}, "notes_on_the_results": {"notes": ["As a check, a set that samples the zone more coarsely (2 special wavevectors, in supercells of up to 32 atoms) gives a mean coefficient of 4.7 × 10⁻⁶/K and a mean Grüneisen parameter of 0.53, both at 300 K. Both sets were chosen by the learned potentials PET-OMAD and PET-MAD, which give 5.3 and 6.5 × 10⁻⁶/K for the mean coefficient at 300 K, on structures that the potentials relaxed and DFT didn't.", "In the coarser set of wavevectors, the Grüneisen parameters of the groups of modes differ by up to 0.02, and their mean frequencies by up to 1%.", "Modes with a negative Grüneisen parameter, which stiffen as the crystal swells, take 4.2 × 10⁻⁶/K from the mean coefficient, which is 47% of what the rest adds. In the coarser set that share is 47%. They lie at 46 cm⁻¹ on average, with 59% of their kinetic energy on Cd.", "In DFT the crystal has no imaginary mode at the wavevectors that were calculated for these numbers, near the volume that zero-point motion gives it. It is stable throughout the zone in the learned potentials PET-OMAD, PET-MAD and PET-OMat, on structures that the potentials relaxed and DFT didn't.", "A separate calculation of its harmonic spectrum, by frozen waves, found no imaginary mode at its own wavevectors."]}, "run_times": {"this_property": ["The learned potential PET-OMAD, relaxation, and quasi-harmonic phonons in supercells (8-atom unit cell): 72 s on 4 vCPUs (AMD EPYC).", "The learned potential PET-MAD, relaxation, and quasi-harmonic phonons in supercells (8-atom unit cell): 1.7 min on 4 vCPUs (AMD EPYC).", "The learned potential PET-OMat, relaxation, and quasi-harmonic phonons in supercells (8-atom unit cell): 53 s on 4 vCPUs (AMD EPYC).", "r²SCAN+rVV10 single point, 8 runs (8 atoms, 108 k-points): 10 to 13 s each on 4 vCPUs (AMD EPYC), summing to 92 s.", "r²SCAN+rVV10 single point, 58 runs (32 atoms): from 39 s to 2.0 min (both of those: 36 k-points) on 16 vCPUs, summing to 65 min.", "Together these used 18 vCPU-hours."]}}